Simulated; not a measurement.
{"formula": "SmZn5", "space_group": "P6/mmm", "property": "Bader charges", "method": {"name": "r²SCAN, with Bader's analysis of the density", "program": "our DFT code", "known_error": "In our tests on ten compounds of lanthanides with 4f in the core, our DFT code's charge on the lanthanide was 0.03 to 0.08 e higher than VASP's, and no other element's differed by more."}, "notes": ["Sites are numbered by element in the order of the structure's list, and are given only where an element's atoms differ by 0.05 e or more.", "A Bader charge is not an oxidation state: in a salt it's usually smaller, and in an alloy it also counts how the atoms share the space.", "Our own script averages the atoms' charges, and gives any maximum of the density on a bond between two like atoms of a non-metal or metalloid to those atoms.", "Electrons between the atoms, as in an electride, count as an atom's unless the density has a maximum there.", "The remaining notes are on the crystal's structure and ground state.", "Sm is calculated as trivalent, with its 4f electrons held in the core, so their moment and levels are left out. Its PAW file is pslibrary's, regenerated with an added f projector that was set by agreement with VASP."], "caution": "The crystal's structure or ground state is in some doubt; see the notes after the results.", "structure": {"cell": {"a": 5.318, "c": 4.144}, "sites": [["Sm", "1a", 0, 0, 0], ["Zn", "2c", "1/3", "2/3", 0], ["Zn", "3g", 0.5, 0, 0.5]], "relaxed_in": "r²SCAN", "starting_structure": "a measured one from the Crystallography Open Database"}, "values": {"mean_charges_e": {"Sm": 1.46, "Zn": -0.29}, "charges_of_unlike_sites_e": {"Zn1": -0.25, "Zn2": -0.32}, "mean_basin_volumes_Å3": {"Sm": 19.7, "Zn": 16.3}}, "ground_state": {"method": "r²SCAN", "program": "our DFT code", "energy_above_hull_meV_per_atom": 0, "magnetic_order_without_4f_moments": "none"}, "notes_on_the_results": {"notes": ["The remaining notes are on the crystal's structure and ground state.", "Learned potentials relaxed some other structures of this formula and put them higher, and DFT didn't calculate them, so one may still be lower."]}, "run_times": {"this_property": ["Our DFT code, r²SCAN single point with Bader charges (6 atoms, 1,200 k-points): 18 s on 4 vCPUs (AMD EPYC)."]}}